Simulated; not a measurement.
{"guest": "H", "face": "NiAl(100)", "about": "H on the face and between the atoms under it. That bears on whether it gathers at the face of a growing film of NiAl, or is buried in it. The face was cut from the crystal with a = 2.88 Å, with Al outermost.", "coverage": "7 H atoms in the cell, or 10.6 on each nm². One goes under the face while the others stay on their sites.", "method": "Plane-wave PAW DFT in VASP 6.6.1, with its usual datasets at 450 eV. rev-vdW-DF2 made the structures, from the proposals of the learned potential PET-MAD. RPBE, BEEF-vdW and r²SCAN+rVV10 are single points on those, with all lengths scaled to each one's own lattice. The face is an ideal one, in a small cell with no other defect, and energies are electronic unless they say otherwise. The slab is Al40Ni32, 11.5 Å thick with its lowest 24 atoms held, in a cell of 0.66 nm² by 25 Å. Its k-mesh is 3×3 for structures and 4×4 shifted for energies, which are extrapolated from a Gaussian smearing of 0.2 eV, and have a dipole correction. The slab's runs have no spin, and each state was tested for a magnet from one start in rev-vdW-DF2. Against rev-vdW-DF2's, lengths are +1.3% in RPBE, +0.7% in BEEF-vdW, -0.7% in r²SCAN+rVV10. A depth is measured from the surface that a ball of radius 4 Å traces as it rolls over the film's nuclei. An atom is on the face where that is negative, shallow down to 2.15 Å, and deep from there to 4.3 Å.", "search": "PET-MAD relaxed 64 layers on the lone atom's sites, and DFT 3 of them. The layer is the lowest whose atoms all stay apart and on the face. The atom that goes under is PET-MAD's most weakly bound, among those whose removal moves no other by over 0.9 Å, if there are any. PET-MAD relaxed 480 starts of that atom, on the face and under it, and found 55 minima that leave the other atoms on their sites. DFT relaxed the lowest few of each zone, and also started in up to three shallow holes where PET-MAD has no minimum. A zone's state is the lowest that ended there. Any structure in which whole planes of the film had slid was set aside, even if lower, since these values are for the unfaulted film. PET-MAD then tried 96 bands between near minima, and 48 pushes of the atom. A top is the highest saddle that DFT converged on the lowest route that was found between two states, and was followed down on both sides. A route may begin at any site on the face whose depth is less than −0.8 Å, since moves along the face are taken to be easier. A lower state or route may exist, and a hop this near the face needn't have the bulk's barrier.", "known_errors": ["Our check against measurements, mostly quoted ones, had only lone atoms in pure metals, with no halogen and only two on a lattice site. It added the interstitials' zero-point energies. For the deepest H's energy against the enthalpy of solution in the bulk, in 14 cases (H), rev-vdW-DF2 was off by a mean 0.11 eV (24% of their mean size), and by 21% in the changes between them, which met our mark. The first figure is 42% in RPBE, 52% in BEEF-vdW and 23% in r²SCAN+rVV10. For the face's state against the deepest, beside the enthalpy of segregation, in 15 cases (C, S, Si and H), rev-vdW-DF2 was off by a mean 0.29 eV (23% of their mean size), and by 56% in the changes between them, which missed our mark. The first figure is 25% in RPBE, 25% in BEEF-vdW and 30% in r²SCAN+rVV10. Those on a lattice site were off by 0.70 eV (50%) and 0.75 eV (79%), against measurements that we had marked beforehand as weak.", "For the barriers against measured ones, most of which are of diffusion in the bulk and were set beside the inner hop's, in 15 cases (C, H, N and O), rev-vdW-DF2 was off by a mean 0.24 eV (18% of their mean size), and by 34% in the changes between them, which missed our mark. The first figure is 17% in RPBE, 19% in BEEF-vdW and 19% in r²SCAN+rVV10.", "In random samples, the differences between a case's states and tops moved by a mean 0.01 eV (1% of their mean size) and at most 0.10 eV, in 174 cases, with two more k-points each way in rev-vdW-DF2. Lone atoms' formation energies then moved by a mean 0.01 eV (1% of their mean size) and at most 0.14 eV, in 171 cases. The Bader charges' grid wasn't tested.", "Our DFT code, a second code with its own datasets, differed on the energies between states and tops by a mean 0.02 eV (1% of their mean size) and at most 0.14 eV, in 122 cases, and in r²SCAN+rVV10 by a mean 0.02 eV (1% of their mean size) and at most 0.15 eV, in 122 cases. It didn't repeat the formation energies.", "On lattice sites, a larger slab moved those differences in rev-vdW-DF2 by a mean 0.11 eV (13% of their mean size) and at most 0.53 eV, in 18 cases, and the formation energies by a mean 0.09 eV (5% of their mean size) and at most 0.59 eV, in 20 cases.", "Between the atoms, a larger slab moved those differences in rev-vdW-DF2 by a mean 0.08 eV (4% of their mean size) and at most 0.37 eV, in 9 cases, and the formation energies by a mean 0.05 eV (4% of their mean size) and at most 0.20 eV, in 9 cases.", "With three times the starts, on the same potential, 1 of 119 states and 1 of 15 tops were new or over 0.05 eV lower."], "states": {"on the face": {"mean_formation_energy_eV": {"from": "½ H2, in the gas", "rev-vdW-DF2": -0.3, "RPBE": -0.2, "BEEF-vdW": -0.25, "r²SCAN+rVV10": -0.33, "range": "0.13 eV, 48% of their mean size", "signs": "agree"}, "in_rev-vdW-DF2": {"depth_Å": -1.6, "height_over_the_clean_face's_outermost_atoms_Å": 1.64, "nearest_neighbours_Å": {"Al": [1.6]}, "nearest_other_guest_Å": 2.81, "bader_charge_e": -0.63, "largest_move_of_a_film_atom_Å": 0.19, "strain_energy_of_the_film_without_its_guests_on_the_structures_mesh_eV": 0.24, "wavenumbers_cm-1": "366 456 1780", "it_and_its_neighbours_Å": "H 0.00 0.00 1.64; Al -0.17 0.13 0.06; H 2.87 -0.89 1.18; H -0.12 -3.88 1.71; H 3.76 -3.76 1.64; H -2.40 -1.78 1.64; H -2.28 2.10 1.71; H 1.98 1.99 1.64"}}, "shallow": {"energy_over_that_on_the_face_eV": {"rev-vdW-DF2": 0.6, "RPBE": 0.58, "BEEF-vdW": 0.68, "r²SCAN+rVV10": 0.59, "range": "0.10 eV, 16% of their mean size", "signs": "agree"}, "in_rev-vdW-DF2": {"depth_Å": 0.22, "height_over_the_clean_face's_outermost_atoms_Å": -0.41, "nearest_neighbours_Å": {"Ni": [1.64, 1.66], "Al": [1.83, 1.83]}, "nearest_other_guest_Å": 2.66, "bader_charge_e": -0.64, "largest_move_of_a_film_atom_Å": 0.37, "strain_energy_of_the_film_without_its_guests_on_the_structures_mesh_eV": 0.62, "wavenumbers_cm-1": "1003 1149 1305", "it_and_its_neighbours_Å": "H 0.00 0.00 -0.41; Ni -0.97 0.99 -1.29; Ni 1.02 -0.94 -1.33; Al -1.18 -1.25 0.23; Al 1.23 1.18 0.25; H -4.07 4.07 1.21; H 1.04 0.98 1.82; H -3.12 1.13 1.69; H -1.14 3.21 1.70; H -0.94 -1.13 1.80; H 3.05 -1.34 1.67"}}, "deep": {"energy_over_that_on_the_face_eV": {"rev-vdW-DF2": 0.87, "RPBE": 0.87, "BEEF-vdW": 1.01, "r²SCAN+rVV10": 0.89, "range": "0.14 eV, 15% of their mean size", "signs": "agree"}, "in_rev-vdW-DF2": {"depth_Å": 3.94, "height_over_the_clean_face's_outermost_atoms_Å": -4.29, "nearest_neighbours_Å": {"Ni": [1.61, 1.61]}, "nearest_other_guest_Å": 5.53, "bader_charge_e": -0.6, "largest_move_of_a_film_atom_Å": 0.2, "strain_energy_of_the_film_without_its_guests_on_the_structures_mesh_eV": 0.44, "wavenumbers_cm-1": "652 685 1583", "it_and_its_neighbours_Å": "H 0.00 0.00 -4.29; Ni 1.13 -1.14 -4.23; Ni -1.13 1.14 -4.27; H -0.02 0.02 1.24; H -3.00 -3.04 1.79; H 0.89 -2.89 1.72; H 2.87 -0.83 1.72; H 3.05 2.91 1.77; H -1.07 2.72 1.70"}}}, "barriers": {"rates": "By transition-state theory for one atom, at kT/h over the highest in free energy of the top and the two states, with no tunnelling or count of equivalent paths. Only that atom vibrates, harmonically and as in rev-vdW-DF2, with modes under 50 cm⁻¹ raised to that. At a top it has the two modes across its own motion.", "°C": [200, 300, 400], "from the face to the shallow state": {"route": "PET-MAD's route has 1 saddle. DFT tried the tops of 3 routes.", "inward": {"barrier_eV": {"rev-vdW-DF2": 0.7, "RPBE": 0.67, "BEEF-vdW": 0.75, "r²SCAN+rVV10": 0.71, "range": "0.08 eV, 11% of their mean size"}, "rev-vdW-DF2_zero_point_change_to_the_top_eV": 0.02, "rev-vdW-DF2_prefactor_at_300_°C_per_s": "5.1e+12", "log10_rate_constant_per_s": {"rev-vdW-DF2": [5.1, 6.4, 7.3], "RPBE": [5.4, 6.7, 7.6], "BEEF-vdW": [4.5, 5.9, 6.9], "r²SCAN+rVV10": [5.0, 6.3, 7.3], "range": [0.9, 0.8, 0.7]}}, "outward": {"barrier_eV": {"rev-vdW-DF2": 0.1, "RPBE": 0.09, "BEEF-vdW": 0.07, "r²SCAN+rVV10": 0.11, "range": "0.04 eV, of values near zero"}, "rev-vdW-DF2_zero_point_change_to_the_top_eV": -0.03, "rev-vdW-DF2_prefactor_at_300_°C_per_s": "1.1e+13", "log10_rate_constant_per_s": {"rev-vdW-DF2": [12.2, 12.4, 12.6], "RPBE": [12.4, 12.5, 12.7], "BEEF-vdW": [12.5, 12.7, 12.8], "r²SCAN+rVV10": [12.1, 12.3, 12.5], "range": [0.4, 0.4, 0.3]}}, "top_in_rev-vdW-DF2": {"depth_Å": -0.23, "height_over_the_clean_face's_outermost_atoms_Å": -0.08, "nearest_neighbours_Å": {"Ni": [1.57], "Al": [1.8, 1.8]}, "nearest_other_guest_Å": 2.5, "bader_charge_e": -0.65, "largest_move_of_a_film_atom_Å": 0.37, "strain_energy_of_the_film_without_its_guests_on_the_structures_mesh_eV": 0.62, "wavenumbers_cm-1": "1416 1485", "it_and_its_neighbours_Å": "H 0.00 0.00 -0.08; Ni -0.70 0.74 -1.27; Al -0.90 -1.53 0.22; Al 1.52 0.91 0.24; H -3.81 3.83 1.21; H 1.41 0.80 1.83; H -2.81 0.85 1.69; H -0.84 2.93 1.70; H -0.76 -1.48 1.81; H 3.35 -1.61 1.67"}, "minima_on_its_two_sides_in_rev-vdW-DF2": {"outer": {"is": "on the face", "depth_Å": -0.84, "eV_against_the_top_on_the_structures_mesh": -0.41}, "inner": {"is": "shallow", "depth_Å": 0.22, "eV_against_the_top_on_the_structures_mesh": -0.09}}}, "from the shallow state to the deep state": {"route": "PET-MAD's route has 8 saddles, of which DFT tried the highest 4. DFT tried the tops of 2 routes.", "inward": {"no_single_barrier_or_rate": "In rev-vdW-DF2 on the structures' mesh, the route passes a minimum 0.21 eV under this state, at a depth of -0.8 Å, from which it has to climb 0.99 eV. That minimum would hold the atom, and the top's height wouldn't give the time that this way takes.", "top_over_this_state_eV": {"rev-vdW-DF2": 0.8, "RPBE": 0.8, "BEEF-vdW": 0.82, "r²SCAN+rVV10": 0.87, "range": "0.07 eV, 9% of their mean size"}}, "outward": {"top_over_this_state_eV": {"rev-vdW-DF2": 0.53, "RPBE": 0.51, "BEEF-vdW": 0.49, "r²SCAN+rVV10": 0.58, "range": "0.09 eV, 17% of their mean size"}}, "top_in_rev-vdW-DF2": {"depth_Å": 4.89, "height_over_the_clean_face's_outermost_atoms_Å": -5.29, "nearest_neighbours_Å": {"Ni": [1.55], "Al": [1.76, 1.76]}, "nearest_other_guest_Å": 6.77, "bader_charge_e": -0.64, "largest_move_of_a_film_atom_Å": 0.2, "strain_energy_of_the_film_without_its_guests_on_the_structures_mesh_eV": 0.67, "wavenumbers_cm-1": "1471 1520", "it_and_its_neighbours_Å": "H 0.00 0.00 -5.29; Ni -0.72 -0.80 -4.18; Al 1.49 -0.82 -5.74; Al -0.81 1.50 -5.75; H -1.75 0.31 1.24; H 3.42 -2.75 1.79; H -0.82 -2.61 1.72; H 1.15 -0.53 1.71; H 1.34 3.17 1.76; H -2.80 3.04 1.70"}, "minima_on_its_two_sides_in_rev-vdW-DF2": {"outer": {"is": "deep", "depth_Å": 4.0, "eV_against_the_top_on_the_structures_mesh": -0.51}, "inner": {"is": "below the deep zone", "depth_Å": 5.23, "eV_against_the_top_on_the_structures_mesh": -0.43}}}}, "doubts": ["Some of these results are doubtful; see the notes after them."], "notes_on_the_results": {"doubts": ["The clean slab may be a magnet, as its test with spin gave no usable energy."]}, "run_times": ["rev-vdW-DF2 single points on a crystal at several volumes in VASP (2 atoms): 381 s on 16 vCPUs (AMD EPYC).", "RPBE single points on a crystal at several volumes in VASP (2 atoms): 28 s on 16 vCPUs (AMD EPYC).", "BEEF-vdW single points on a crystal at several volumes in VASP (2 atoms): 385 s on 16 vCPUs (AMD EPYC).", "r²SCAN+rVV10 single points on a crystal at several volumes in VASP (2 atoms): 86 s on 16 vCPUs (AMD EPYC).", "a search with the learned potential PET-MAD, 9 runs (72 to 79 atoms): 18 to 1,972 s each on 16 vCPUs (AMD EPYC, Intel Xeon).", "rev-vdW-DF2 relaxation of a slab in VASP, with the learned potential PET-MAD choosing the steps, 24 runs (72 to 79 atoms): 331 to 1,717 s each on 16 vCPUs (AMD EPYC, Intel Xeon).", "rev-vdW-DF2 single point on a slab in VASP, with Bader's charges by critic2, 12 runs (72 to 79 atoms): 408 to 780 s each on 16 vCPUs (AMD EPYC, Intel Xeon).", "RPBE, BEEF-vdW and r²SCAN+rVV10 single points on a slab in VASP, 6 runs (72 to 79 atoms): 2,121 to 3,371 s each on 16 vCPUs (AMD EPYC, Intel Xeon).", "rev-vdW-DF2 test for spin in VASP (72 atoms): 5,121 s on 16 vCPUs (AMD EPYC).", "rev-vdW-DF2 test for spin, force constants of a guest, and single point without it in VASP, 6 runs (79 atoms): 2,075 to 3,664 s each on 16 vCPUs (AMD EPYC, Intel Xeon).", "rev-vdW-DF2 search for a saddle in VASP, with the learned potential PET-MAD choosing the steps, 8 runs (79 atoms): 715 to 1,556 s each on 16 vCPUs (AMD EPYC, Intel Xeon).", "rev-vdW-DF2 relaxations from a saddle's two sides in VASP, with the learned potential PET-MAD choosing the steps, 2 runs (79 atoms): 1,810 to 2,050 s each on 16 vCPUs (AMD EPYC).", "rev-vdW-DF2 relaxation of a molecule, and its single points in four functionals, in VASP (2 atoms): 132 s on 16 vCPUs (AMD EPYC)."]}